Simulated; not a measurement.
{"formula": "Al5O6(BO3)", "space_group": "Cmc2_1", "property": "piezoelectric response", "method": {"name": "r²SCAN, from the Berry phases and stresses of strained cells, the Born charges and the vibrations at Γ, at 0 K", "program": "dft", "known_error": "In our tests of r²SCAN on three crystals like wurtzite, d₃₃ was 2 to 20% from the measured one, and a soft crystal's coefficients, or those whose electrons' and atoms' parts largely cancel, can be much further off."}, "notes": ["The coefficients are the independent ones of one domain, in Voigt's notation, with x along a and y in the plane of a and b. e is for a held strain, and d for a free crystal.", "The remaining notes are on the crystal's structure and ground state.", "The gap in r²SCAN is typically 20 to 30% too narrow, by our tests."], "structure": {"cell": {"a": 5.678, "b": 14.997, "c": 7.698}, "sites": [["Al", "4a", 0, 0.0563, 0.0001], ["Al", "4a", 0, 0.2031, 0.3508], ["Al", "4a", 0, 0.2444, 0], ["Al", "8b", 0.248, 0.116, 0.6844], ["B", "4a", 0, 0.4847, 0.4623], ["O", "4a", 0, 0.0456, 0.6115], ["O", "4a", 0, 0.1478, 0.1473], ["O", "4a", 0, 0.1695, 0.8161], ["O", "4a", 0, 0.3088, 0.2489], ["O", "4a", 0, 0.4536, 0.0911], ["O", "8b", 0.2104, 0.4523, 0.398], ["O", "8b", 0.2428, 0.1903, 0.4843]], "relaxed_in": "r²SCAN", "starting_structure": "a calculated one from the Materials Project"}, "values": {"largest_longitudinal_e_C_per_m2": 0.13, "largest_longitudinal_d_pC_per_N": 0.9, "largest_shear_d_pC_per_N": 1.7, "size_of_hydrostatic_d_pC_per_N": 0.0, "largest_longitudinal_g_mV_m_per_N": 14.5, "largest_thickness_coupling_k2_percent": 0.1, "largest_shear_thickness_coupling_k2_percent": 0.3, "largest_clamped_film_e31f_C_per_m2": 0.16, "largest_harvesting_figure_GPa": 0.4, "e_C_per_m2": {"e15": 0.02, "e24": 0.11, "e31": -0.04, "e32": 0.1, "e33": -0.13}, "d_pC_per_N": {"d15": 0.2, "d24": 1.3, "d31": -0.1, "d32": 0.9, "d33": -0.9}, "elastic_constants_GPa": {"C11": 342, "C12": 112, "C13": 134, "C22": 240, "C23": 124, "C33": 267, "C44": 84.3, "C55": 102, "C66": 81.7}}, "ground_state": {"method": "r²SCAN", "program": "dft", "energy_above_hull_meV_per_atom": 0, "magnetic_order": "none"}, "notes_on_the_results": {"notes": ["The longitudinal e is largest in size along c, at −0.13 C/m². Of that, −0.04 comes from the electrons with the atoms held, and −0.09 from the atoms' shifts, to which the vibration at 338 cm⁻¹ (69% O and 27% Al, by kinetic energy) gives −0.18.", "A plate's most nearly longitudinal thickness vibration has a coupling k² of up to 0.1%, with the plate's normal along c. Along it, the static permittivity with the cell held is 6.8, and the stiffness against stretching is 267 GPa. A shear thickness vibration's k² is up to 0.3%, with the normal along (x, y, z) = (0.00, 0.52, 0.85). Its motion is along (x, y, z) = (0.00, 0.85, −0.53), with an e of 0.11 C/m² in size and a stiffness at zero field of 68.8 GPa. The static permittivity along that normal is 6.9.", "In a film that its substrate holds in the plane, the transverse coefficient e₃₁,f, which is the charge on its faces for a stretch in the plane, is up to 0.16 C/m² in size, with the film's normal along (x, y, z) = (0.00, 0.86, 0.51). With that normal, e₃₁,f is −0.16 C/m² for a stretch along (x, y, z) = (0.00, −0.51, 0.86), against −0.07 for one across that. Of the −0.16, +0.01 comes from the electrons with the atoms held, and −0.17 from the atoms' shifts, to which the vibration at 515 cm⁻¹ (61% Al and 39% O, by kinetic energy) gives −0.25. The harvesting figure e₃₁,f²/ε is up to 0.4 GPa, with the normal along c, where the film's relative permittivity is 6.8.", "In size, the largest longitudinal d is 0.9 pC/N, along c. The largest voltage coefficient g of a plate with electrodes on its faces, which is d over the free crystal's permittivity, both along its normal, is 14.5 mV m/N, along c. The largest shear coefficient of any cut is 1.7 pC/N in size, with the field along (x, y, z) = (0.00, 0.51, 0.86), and the shear in a plane that contains the field. The hydrostatic coefficient, which is the polarisation that an equal pressure on all sides gives, is 0.0 pC/N in size. For a field along the polar axis, in whichever sense gives the larger result, the least of the three principal strain coefficients is −0.9 pC/N."]}, "run_times": {"this_property": ["r²SCAN DFPT Γ-point phonons, permittivity and Born charges with their ground state (30 atoms, 36 k-points, 36-point k-mesh for the density and further k-points of its own for the field's response): 77 s on 16 vCPUs (AMD EPYC).", "r²SCAN single point with Berry-phase polarisation, 7 runs (30 atoms, 100 k-points): 28 to 41 s each on 16 vCPUs (AMD EPYC), summing to 4.1 min.", "Together these used 87 vCPU-minutes."]}}